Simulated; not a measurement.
{"step": "Ru(CH3C(CH)CHC(CH2)CH3)(EtCp)* → Ru(EtCp)* + CH3C(CH)CHC(CH2)CH3*", "abbreviations": {"EtCp": "ethylcyclopentadienyl, C7H9"}, "face": "Ru(10-15)", "about": "Part of a network of reactions for the thermal atomic layer deposition of Ru on itself. The slab was cut from the crystal at rev-vdW-DF2's lattice (a = 2.711, c = 4.276 Å), and is 7.2 Å thick, with its lowest 50% of atoms held. It has narrow (0001) terraces, between steps of both close-packed sorts. In rev-vdW-DF2's tests of this slab with Cl, CO and an adatom, a finer k-mesh than the energies' moved an energy of adsorption by up to 0.01 eV (0.6%), a wider cell (where the site was the same) by 0.01 eV (0.6%), and more held layers by 0.13 eV (7.0%), where the percentages are of those energies' mean size.", "method": "Plane-wave PAW DFT in our DFT code. rev-vdW-DF2 made the structures and vibrations, from starts that learned potentials proposed, and r²SCAN+rVV10, optB88-vdW and RPBE are single points on those structures. optB88-vdW is close kin to rev-vdW-DF2, so their agreement shows little, and RPBE has no dispersion, so it binds large fragments too weakly. A star marks what is adsorbed. Each fragment is alone in its cell on a clean face, where a film that grows is crowded and rough. Energies are electronic, with no zero-point energy unless they say so. The slab is Ru100, with its lowest 50 atoms held, in a cell of 1.69 nm² by 25 Å, with a dipole correction. Its k-mesh is 2×2 shifted for structures and 2×2 shifted for energies, which are extrapolated from a Gaussian smearing of 0.2 eV. Each energy had a search for lower electronic states. rev-vdW-DF2's also tested for a magnet, and the other methods have spin only where it found one. Wavenumbers are with the slab held still, so by the reduced mass the stretch of a bond to one of its atoms is too low, by up to about half where that atom is much the lighter. Reactants and products are each at their lowest found, and apart, from runs that aren't among those timed here. Atoms count as bonded within 1.22 times the sum of their covalent radii plus 0.1 Å, and hollows of different stacking aren't told apart.", "search": "The learned potential PET-MAD began 32 scans, and refined the lowest, which it also tried at 24 other places. Another learned potential climbed from 32 copies of the lowest tops. A second search began from a low pose of Ru(CH3C(CH)CHC(CH2)CH3)(EtCp)* that DFT had relaxed. DFT tried 2 of the lowest paths, and a lower one may exist. Moves between sites and conformers are taken to be faster than the step. One calculator jumped between all these structures, which is the likely cause of any warning on its trajectory's energy.", "known_errors": ["Against 15 barriers of small molecules on Ru, Rh, Ir and NiAl, derived from measurements (three are those of functionals that match molecular beams, one of them RPBE), the mean absolute error was 0.41 eV (46% of the mean size) in rev-vdW-DF2, 0.50 (55%) in r²SCAN+rVV10, 0.35 (39%) in optB88-vdW and 0.16 (18%) in RPBE. On average rev-vdW-DF2 put the 7 from the gas 0.56 eV (77%) too low, the 5 splittings on the surface 0.29 eV (31%) too low and the 3 recombinations 0.28 eV (22%) too high. In rev-vdW-DF2, 29 differences between them of over 0.2 eV (0.87 on average) were 58% off, and 86% had the right sign. So rev-vdW-DF2 missed our pass mark (0.2 eV and 25%, with differences under 50% off and 85% right in sign). RPBE met it. Trends between faces are barely tested. No measured case had a halogen, a precursor or a large ligand, or was on Mo or a silicide.", "In all 26 whole reactions that were checked against tabulated enthalpies (of metal halides, carbonyls and RuO₄), all four methods put the way from the gaseous precursor to the film too far uphill, by a mean 1.6 to 1.9 eV a molecule (47% to 57% of the mean size). Their spread doesn't show this error, and how it's shared among the steps is unknown.", "A random 162 steps were searched again on PET-MAD alone, about three times as hard and from another seed. In rev-vdW-DF2 its top was over 0.1 eV lower (about 14% of a typical barrier) in 24, and that much higher in 11. Only 10 of the lower ones were converged saddles that lead to the products, and those were at most 0.5 eV lower.", "As a test of the program alone, VASP made r²SCAN+rVV10 single points on the same structures for 1099 steps of smaller fragments without spin. Its barriers differed from our DFT code's by a mean 0.004 eV (0.6% of their mean size), and by at most 0.03."], "outcome": "On the lowest proposed path DFT found no saddle, and its start relaxed straight to the products. The top is no stationary point: DFT relaxed it with its reacting coordinates held where PET-MAD's path was highest, and with springs on any other bond within the adsorbate that was about to part.", "top_above_the_reactants_eV": {"rev-vdW-DF2": 1.08, "r²SCAN+rVV10": 1.1, "optB88-vdW": 1.21, "RPBE": 1.51, "range": "0.43 eV, 35% of their mean size (0.13 eV without RPBE)"}, "reaction_energy_eV": {"rev-vdW-DF2": -0.65, "r²SCAN+rVV10": -0.86, "optB88-vdW": -0.46, "RPBE": -0.36, "range": "0.50 eV, 86% of their mean size (0.40 eV without RPBE)", "signs": "agree"}, "rates": {"about": "By transition-state theory, at kT/h over the highest in free energy of the top and the two sides, with no tunnelling, diffusion or count of equivalent paths. Where two fragments meet, a constant is per site, and is to be multiplied by both coverages. The adsorbate's atoms vibrate harmonically on a rigid slab, with imaginary modes and those under 50 cm⁻¹ raised to that, which understates the entropy of what is loosely bound.", "°C": [200, 300, 400], "forward": {"rev-vdW-DF2_zero_point_change_to_the_top_eV": -0.12, "rev-vdW-DF2_prefactor_over_the_top_at_300_°C_per_s": "3.0e+12", "log10_rate_constant_per_s": {"rev-vdW-DF2": [2.2, 4.0, 5.3], "r²SCAN+rVV10": [2.0, 3.9, 5.2], "optB88-vdW": [0.8, 2.8, 4.3], "RPBE": [-2.4, 0.2, 2.1], "range": [4.6, 3.8, 3.2], "range_without_RPBE": [1.4, 1.2, 1.0]}}, "backward": {"rev-vdW-DF2_zero_point_change_to_the_top_eV": -0.04, "rev-vdW-DF2_prefactor_over_the_top_at_300_°C_per_s": "1.2e+13", "log10_rate_constant_per_s": {"rev-vdW-DF2": [-4.9, -1.7, 0.5], "r²SCAN+rVV10": [-7.3, -3.7, -1.2], "optB88-vdW": [-4.3, -1.2, 0.9], "RPBE": [-6.4, -3.0, -0.5], "range": [3.0, 2.5, 2.1], "range_without_RPBE": [3.0, 2.5, 2.1]}}}, "in_rev-vdW-DF2": {"apart": {"Ru(CH3C(CH)CHC(CH2)CH3)(EtCp)*": "Ru to 5 Ru; C to 1 Ru (×9)", "Ru(EtCp)*": "Ru to 5 Ru; C to 1 Ru (×4)", "CH3C(CH)CHC(CH2)CH3*": "C to 3 Ru; H to 1 Ru; C to 1 Ru (×2); C to 2 Ru (×2)"}, "along_the_path": {"top": {"eV_against_the_top_on_the_structures_mesh": 0.0, "parting_Ru1–C28_Å": 2.86, "bonded": "Ru to 5 Ru; C to 1 Ru (×10); C to 3 Ru; H to 1 Ru"}, "after": {"eV_against_the_top_on_the_structures_mesh": -0.22, "parting_Ru1–C28_Å": 3.24, "bonded": "Ru to 5 Ru; C to 1 Ru (×9); C to 3 Ru; H to 1 Ru (×2); C to 2 Ru"}}, "at_the_top": {"bonds_to_the_slab_Å": {"Ru1–Ru(s)": [2.51, 2.53, 2.57, 2.58, 2.64], "C9–Ru(s)": [2.26], "C10–Ru(s)": [2.25], "C12–Ru(s)": [2.18], "C14–Ru(s)": [2.25], "C16–Ru(s)": [2.22], "C18–Ru(s)": [2.06, 2.09, 2.12], "H19–Ru(s)": [1.91], "C20–Ru(s)": [2.35], "C25–Ru(s)": [2.36], "C27–Ru(s)": [2.26], "C28–Ru(s)": [2.15], "C31–Ru(s)": [2.5]}, "own_bonds_Å": {"C2–C6": 1.53, "C6–C9": 1.51, "C9–C10": 1.43, "Ru1–C12": 2.4, "C10–C12": 1.5, "Ru1–H13": 1.99, "C12–H13": 1.15, "C12–C14": 1.5, "C9–C16": 1.47, "C14–C16": 1.43, "C18–H19": 1.18, "C18–C20": 1.43, "C20–C21": 1.5, "C20–C25": 1.47, "C25–C27": 1.47, "C27–C28": 1.47, "C27–C31": 1.52}, "bader_charge_e": -1.12, "bader_charges_e": {"Ru1": 0.11, "C2": 0.02, "C6": 0.06, "C9": -0.09, "C10": -0.12, "C12": -0.2, "C14": -0.12, "C16": -0.13, "C18": -0.43, "C20": -0.04, "C21": 0.02, "C25": -0.12, "C27": -0.12, "C28": -0.16, "C31": -0.07}, "work_function_eV": {"clean": 4.87, "with_it": 3.85}, "d_band_centre_of_the_bonded_atoms_when_clean_eV": -1.44, "largest_move_of_a_slab_atom_Å": 0.26, "wavenumbers_cm-1": "237i 31 73 85 96 100 119 123 130 138 150 188 189 193 210 214 235 236 256 290 311 322 342 370 386 404 425 467 518 529 541 548 555 620 686 696 713 744 746 766 780 807 811 854 872 882 894 901 942 956 959 965 975 991 1011 1032 1042 1072 1109 1124 1144 1154 1199 1224 1234 1252 1271 1294 1322 1323 1328 1329 1353 1356 1390 1394 1403 1408 1413 1418 1418 1431 1435 2200 2442 2790 2831 2874 2904 2911 2912 2930 2931 2976 2979 2985 2999 3004 3046 3074 3078 3092", "structure_Å": "Ru1 0.00 0.00 0.59; C2 -6.56 -2.26 2.79; H3 -6.93 -2.22 1.75; H4 -7.42 -2.06 3.45; H5 -6.21 -3.28 2.98; C6 -5.46 -1.23 3.02; H7 -5.84 -0.21 2.81; H8 -5.17 -1.24 4.09; C9 -4.20 -1.45 2.21; C10 -3.26 -0.43 1.85; H11 -3.34 0.61 2.15; C12 -1.93 -1.06 1.55; H13 -1.07 -0.62 2.15; C14 -2.13 -2.52 1.83; H15 -1.30 -3.16 2.12; C16 -3.49 -2.74 2.18; H17 -3.87 -3.63 2.68; C18 2.93 1.56 0.90; H19 3.11 0.58 1.54; C20 3.58 2.73 1.40; C21 4.84 2.72 2.22; H22 5.45 1.83 2.01; H23 5.45 3.62 2.01; H24 4.60 2.74 3.30; C25 2.68 3.89 1.48; H26 3.10 4.84 1.85; C27 1.28 3.61 1.82; C28 0.77 2.27 2.14; H29 -0.28 2.28 2.48; H30 1.41 1.61 2.73; C31 0.44 4.78 2.31; H32 0.78 5.76 1.93; H33 -0.65 4.65 2.11; H34 0.50 4.83 3.41; Ru(s) -0.71 1.23 -1.50; Ru(s) 0.63 -1.25 -1.49; Ru(s) -1.99 -1.06 -0.63; Ru(s) 1.13 2.25 0.02; Ru(s) 2.54 -0.23 -0.09; Ru(s) -4.55 -0.87 0.06; Ru(s) -3.23 -3.34 0.05; Ru(s) 3.85 2.12 -0.86; Ru(s) 2.56 4.49 -0.80; Ru(s) -0.04 4.66 -0.14"}}, "notes": ["Whatever has over nine atoms other than H is in a wider cell than the rest. Each energy is taken against its own cell's clean slab."], "doubts": ["Some of these results are doubtful; see the notes after them."], "notes_on_the_results": {"doubts": ["Ru(CH3C(CH)CHC(CH2)CH3)(EtCp)* has a ring that lies on the slab, and holds its Ru by only one carbon, so it's well on the way to splitting.", "Ru(EtCp)* has a ring that lies on the slab, and holds its Ru by only one carbon, so it's well on the way to splitting."]}, "run_times": ["a search for a fragment's poses with the learned potential PET-MAD (134 atoms): 1,733 s on 16 vCPUs (AMD EPYC).", "a search for a step's saddles with the learned potential PET-MAD, 2 runs (134 atoms): 2,627 to 3,814 s each on 16 vCPUs (AMD EPYC, Intel Xeon).", "rev-vdW-DF2 search for a saddle and its ends in our DFT code, with the learned potential PET-MAD choosing the steps, 3 runs (134 atoms): 761 to 3,674 s each on 16 vCPUs (AMD EPYC, Intel Xeon).", "rev-vdW-DF2 relaxation of a slab in our DFT code (100 atoms): 60 s on 16 vCPUs (AMD EPYC).", "rev-vdW-DF2 single point on a slab in our DFT code, with a search for lower electronic states, 3 runs (100 to 134 atoms): 44 to 846 s each on 16 vCPUs (AMD EPYC, Intel Xeon).", "r²SCAN+rVV10 single point on a slab in our DFT code, with a search for lower electronic states, 2 runs (100 to 134 atoms): 226 to 273 s each on 16 vCPUs (AMD EPYC).", "optB88-vdW single point on a slab in our DFT code, with a search for lower electronic states, 2 runs (100 to 134 atoms): 54 to 78 s each on 16 vCPUs (AMD EPYC).", "RPBE single point on a slab in our DFT code, with a search for lower electronic states, 2 runs (100 to 134 atoms): 52 to 59 s each on 16 vCPUs (AMD EPYC, Intel Xeon).", "searches for saddles and their ends with a learned potential, and not DFT (134 atoms): 32 s on one shared H100.", "rev-vdW-DF2 force constants of an adsorbate by finite differences in our DFT code, 6 runs (134 atoms): 1,210 to 3,286 s each on 16 vCPUs (AMD EPYC, Intel Xeon)."]}